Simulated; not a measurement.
{"film": "amorphous In–Ga–Zn oxide (In:Ga:Zn = 1:3:2)", "defect": "one added H", "method": "Plane-wave PAW DFT in VASP 6.6.1, with the potentials In_d, Ga_d_GW, Zn, O and H, at 450 eV, in a periodic amorphous cell of about 72 metal atoms, made self-consistent at the one k-point (¼, ¼, ¼). Each run begins with a rough one in PBEsol, which in a charged cell gives a BRMIX warning, as it starts from neutral atoms. Every run is a single point at a structure that r²SCAN relaxed in our DFT code, in a cell that a learned potential had quenched. A defect's structure is a minimum from a search about one site. It needn't be the lowest there, nor its charge the stable one. The cell has one defect for about 100 O, and a uniform background cancels any charge. Its O are matched to the perfect film's by the least movement, which also names any vacant site, and a distance from the defect is from the nearest of that site and its H. r²SCAN and LAK are meta-GGAs, and HSE06 is a screened hybrid. A shift is a core electron's binding energy, as XPS sees it, less its element's mean in the perfect cell. An initial-state shift has no hole, and is that of the depth of r²SCAN's 1s level, for the metals too. A shift with the hole comes from the cost in total energy of taking an electron from one atom's O 1s, In 3d, Ga 2p or Zn 2p shell and out of the cell, while the valence electrons relax, without spin, and the atoms and the other core electrons are held. That cost less the 1s level's depth is set against its mean over eight O, or two atoms of that metal, drawn at random from the perfect cell, and the difference is added to the initial-state shift. A defect's cell is aligned with the perfect one on the levels of the half of the atoms that lie furthest from the defect. The atoms described are any hydroxyl's O, the nearest metal to any H on metal and, where electrons are trapped, the nearby metal or pair of metals whose spheres gain most s electrons in r²SCAN. Beside an H, those must also match the metals that hold the electrons in our DFT code. If that leaves no O or no metal, the most changed one is added, which is that within 4 Å whose 1s level the defect moves most, up or down. In, Ga and Zn count as bonded to O within 2.65, 2.35 and 2.5 Å, and to H within 2.45, 2.2 and 2.25, and H to O within 1.3.", "film's_making": "The film is modelled by 8 cubic, periodic and stoichiometric cells of 168 atoms, with no surface and no hydrogen of their own. A learned potential cooled each from a melt, at 10 K/ps from 1,900 to 700 K, at no pressure. r²SCAN relaxed the cells to zero pressure, though a cube keeps a shear stress of about 1 GPa, and aged them: it put a vacancy (neutral, and +2) or a proton at each O, or a hydride beside each metal atom, relaxed, undid that and relaxed again, and kept any form that was over 0.04 eV lower with no O–O or metal–metal bond. A wider search can still find lower ones. A sputtered or ALD film isn't made so, and its structure may differ.", "known_errors": "An initial-state shift can have the wrong sign beside a defect: in our first 450 or so defects, r²SCAN's hole added 0.4 to 1.0 eV at a hydroxyl, and took 0.3 to 1.0 eV from a metal with trapped electrons, 0.2 ± 0.1 from a hydride's metal and 0.1 ± 0.2 from an O beside a vacancy. Beside a charged defect that was alone, with no free carriers, the shifts would be roughly 0.2 eV higher for each positive charge and lower for each negative one, which can be 100% of them, and that isn't added. The few drawn atoms leave the zero of the shifts with a hole unsure by about 0.04 eV, or 8% of a shift of 0.5 eV. In five defects' cells, a cutoff of 600 eV or four k-points moved r²SCAN's shifts by at most 0.01 eV, or 2% of their mean size. Between gases, such shifts were within about 5% of those of PySCF with all electrons, though each metal had only two or three gases. No larger cell was tried, and no second code has repeated a film.", "lab_check": "Against hydroxyls' measured O 1s shifts in eight crystalline hydroxides and oxyhydroxides, r²SCAN's were 14% (0.16 eV) off on average, mostly too small, which passes our bar of 25%. LAK's and HSE06's were 12% off. In amorphous InGaZnO₄, ZnGa₂O₄ and ZnAl₂O₄, seven separations of O 1s from a metal's line, less the same in that metal's own oxide, were 92% (0.23 eV) off in r²SCAN, which misses that bar, though the sources themselves scatter by 0.1 to 0.3 eV. The shifts of metal–metal bonds in GaSe and InSe had the right sign and were 33% too small, but are too few for a test. No shift at a vacancy or a hydride was checked.", "series": "XPS shifts: added H atoms in amorphous In–Ga–Zn oxide (In:Ga:Zn = 1:3:2)", "cell": {"name": "cell 6, site 134", "atoms_with_no_defect": "In12 Ga36 Zn24 O96", "side_Å": 12.77, "film's_density_g/cm³": 5.48}, "charge": "−1", "hydrogen_is": "a hydroxyl", "atoms_within_4_Å_of_the_defect_or_described_below,_by_their_numbers_in_this_cell,_xyz_in_Å": "H 168: 0.00 0.00 0.00; O 99: 0.26 -0.92 0.15; O 147: -0.78 1.82 -0.92; Ga 15: -2.05 1.23 0.26; Zn 59: 0.99 -1.53 -1.61; In 6: 2.18 -0.72 1.33; O 134: -1.50 1.10 2.00; O 152: -2.88 -0.26 -0.42; O 132: -0.78 -0.47 -2.79; Ga 12: 2.72 0.89 -0.75; Ga 16: -0.68 -0.26 2.91; O 139: 1.10 0.03 2.95; O 141: 2.22 -0.14 -2.28; O 75: -1.51 -1.80 2.19; Ga 41: -0.93 1.39 -2.78; Ga 22: 0.45 3.19 -0.43; Ga 36: -0.22 -2.98 1.27; O 97: 0.49 3.15 1.39; O 102: -0.58 -3.46 -0.47; O 166: 2.12 2.68 -1.06; In 10: -2.54 -1.39 -2.13; O 162: 1.46 -2.72 1.97; O 144: 1.97 -3.03 -0.76; Zn 67: -3.28 -1.68 1.05", "about_this_form": ["Its H is bonded as at charge +1, and metals nearby trap the two further electrons. Except in Ga-rich films with no In, such forms nearly always lie over their site's form at +1 in HSE06, even with the Fermi level at the conduction edge."], "atoms": [{"line": "O 1s of atom 99", "is": "a hydroxyl's O", "neighbours_(and_how_many_O_each_metal_has)": "Zn at 2.00 Å (5 O), In at 2.26 Å (4 O); H at 0.965 Å", "from_the_defect_Å": 0.97, "in_the_perfect_film": "Ga at 1.83 Å (4 O), Zn at 2.03 Å (5 O), In at 2.14 Å (5 O)", "moved_from_there_Å": 1.49, "initial-state_shift_in_r²SCAN_eV": 0.24, "of_which_the_change_from_the_perfect_film_eV": 0.7, "shift_with_the_hole_eV": {"r²SCAN": 0.63, "LAK": 0.75, "HSE06": 0.58}}, {"line": "Ga 2p of atom 12", "is": "a metal with a share of the trapped electrons", "neighbours": "O at 1.91, 1.91 and 1.98 Å; nearest metal In at 2.68 Å", "from_the_defect_Å": 2.96, "in_the_perfect_film": "O at 1.83, 1.85, 1.88 and 1.94 Å; nearest metal Zn at 2.77 Å", "moved_from_there_Å": 0.55, "s_electrons_gained_in_r²SCAN": 0.13, "initial-state_shift_in_r²SCAN_eV": -0.16, "of_which_the_change_from_the_perfect_film_eV": -0.27, "shift_with_the_hole_eV": {"r²SCAN": -0.71, "LAK": -0.73, "HSE06": -0.75}}, {"line": "In 3d of atom 6", "is": "a metal with a share of the trapped electrons", "neighbours": "O at 2.09, 2.10, 2.22 and 2.26 Å; nearest metal Ga at 2.68 Å", "from_the_defect_Å": 2.65, "in_the_perfect_film": "O at 2.03, 2.03, 2.14, 2.15 and 2.47 Å; nearest metal Ga at 3.38 Å", "moved_from_there_Å": 0.48, "s_electrons_gained_in_r²SCAN": 0.07, "initial-state_shift_in_r²SCAN_eV": -0.11, "of_which_the_change_from_the_perfect_film_eV": -0.09, "shift_with_the_hole_eV": {"r²SCAN": -0.54, "LAK": -0.58, "HSE06": -0.63}}], "other_atoms_within_4_Å": {"columns": "the atom (and its neighbours), its distance from the defect in Å, its initial-state shift in r²SCAN, and the change in that from the perfect film, in eV", "rows": ["O 147 (Ga3) 2.18 0.85 0.22", "Ga 15 (4 O) 2.41 0.32 0.12", "Zn 59 (5 O) 2.43 -0.58 -0.37", "O 134 (Ga2Zn) 2.73 0.09 0.00", "O 152 (InGaZn2) 2.92 0.30 0.01", "O 132 (InGaZn2) 2.93 0.12 -0.08", "Ga 16 (4 O) 3.00 0.06 0.02", "O 139 (In2Ga) 3.15 -0.54 -0.08", "O 141 (GaZn2, was GaZn3) 3.18 -0.68 -0.32", "O 75 (InGa2Zn) 3.21 0.64 -0.10", "Ga 41 (4 O) 3.25 -0.05 -0.02", "Ga 22 (4 O) 3.25 0.14 0.05", "Ga 36 (4 O) 3.25 -0.05 -0.19", "O 97 (Ga2Zn) 3.47 -0.02 0.03", "O 102 (InGa2) 3.54 -0.29 -0.36", "O 166 (Ga2Zn) 3.57 0.23 -0.26", "In 10 (5 O) 3.59 0.35 0.01", "O 162 (In2Ga) 3.66 -0.54 -0.37", "O 144 (Ga2Zn) 3.69 -1.18 -0.10", "Zn 67 (5 O) 3.83 0.21 0.07"]}, "initial-state_shifts_in_r²SCAN_of_the_cell's_95_O_other_than_a_hydroxyl's": {"mean_change_from_the_perfect_film_of_the_12_within_4_Å_eV": -0.12, "greatest_eV": {"here": 0.85, "at_the_same_sites_in_the_perfect_film": 0.85}, "number_over_+0.8_eV": {"here": 1, "at_the_same_sites_in_the_perfect_film": 1}}, "rough_addition_to_the_shifts_beside_the_defect_if_it_were_alone,_with_no_background_or_free_carriers,_as_a_point_charge_in_the_film's_calculated_static_permittivity_eV": -0.23, "mean_seconds_for_one_hole_on_16_vCPUs,_with_the_last_two_starting_from_r²SCAN's_orbitals": {"the start in PBEsol": 226, "r²SCAN": 384, "LAK": 379, "HSE06": 2563}, "run_times": ["r²SCAN ground state, with core levels and field gradients, in VASP, 2 runs (168 to 169 atoms): 741 to 1,169 s each on 16 vCPUs (AMD EPYC).", "single points with a core hole in r²SCAN, then LAK, then HSE06, in VASP, 3 runs (169 atoms): 3,068 to 3,913 s each on 16 vCPUs (AMD EPYC).", "LAK ground state, with core levels and field gradients, in VASP (169 atoms): 990 s on 16 vCPUs (AMD EPYC).", "HSE06 ground state, with core levels and field gradients, in VASP (169 atoms): 3,705 s on 16 vCPUs (AMD EPYC)."]}